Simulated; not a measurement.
{"formula": "NaGaTeSe", "space_group": "Cc", "property": "electric field gradients and quadrupole couplings", "method": {"name": "r²SCAN+rVV10", "program": "dft", "known_error": "In our tests on 74 crystals, 83 quadrupole couplings of various elements lay typically 10% from the measured ones, and within 25% four times in five, though small ones can be far off."}, "notes": ["The gradients are for atoms at rest. Vzz is the tensor's principal value of largest size. A coupling is the size of eQVzz/h, for the isotope's tabulated quadrupole moment Q (Stone, IAEA, INDC(NDS)-0833, 2021).", "Spin–orbit coupling is left out, which can move the gradients at and beside Te. In our tests it moved some heavy elements' by next to nothing, and Bi's in Bi₂Se₃ by over half.", "The remaining notes are on the crystal's structure and ground state.", "The gap in r²SCAN+rVV10 is typically 20 to 30% too narrow, by our tests.", "With spin–orbit coupling a gap in r²SCAN+rVV10 is usually too narrow, so it needn't be nearer the real one than the gap without."], "caution": "Some of these results are doubtful; see the notes after them.", "structure": {"cell": {"a": 9.35, "b": 10.213, "c": 6.483, "beta": 132.14}, "sites": [["Na", "4a", 0, 0.1348, 0], ["Ga", "4a", -0.006, 0.3849, 0.4156], ["Te", "4a", 0.1307, 0.1542, 0.6523], ["Se", "4a", 0.0866, 0.4079, 0.1504]], "relaxed_in": "r²SCAN+rVV10", "starting_structure": "a calculated one from the Open Quantum Materials Database"}, "values": {"sites": {"Na": {"Vzz_1e21_V_per_m2": 0.61, "asymmetry": 0.86, "isotope": "23Na", "quadrupole_coupling_size_MHz": 1.54, "highest_NQR_line_MHz": 0.86}, "Ga": {"Vzz_1e21_V_per_m2": 3.76, "asymmetry": 0.33, "Vzz_axis": "at 67° to its shortest bond (to Se)", "isotope": "69Ga", "quadrupole_coupling_size_MHz": 15.6, "highest_NQR_line_MHz": 7.92}, "Te": {"Vzz_1e21_V_per_m2": -34.2, "asymmetry": 0.9}, "Se": {"Vzz_1e21_V_per_m2": -22.3, "asymmetry": 0.81}}}, "ground_state": {"method": "r²SCAN+rVV10", "program": "dft", "energy_above_hull_meV_per_atom": 16, "magnetic_order": "none"}, "notes_on_the_results": {"notes": ["By Löwdin's projections, Ga's p orbital along the axis of Vzz holds 0.60 electrons, and the two across it 0.62 each on average. These counts move charge from anions to cations, so they compare only between sites with like neighbours, and to about 0.03 electron. In our tests an imbalance of under 0.2 electron followed the gradient poorly.", "Where the asymmetry is near 1, Vzz's sign and axis say little.", "The remaining notes are on the crystal's structure and ground state.", "The crystal's relaxation moved far from the starting structure."]}, "run_times": {"this_property": ["r²SCAN+rVV10 single point with electric field gradients (8 atoms, 180 k-points): 18 s on 4 vCPUs (AMD EPYC).", "r²SCAN+rVV10 single point (8 atoms, 180 k-points): 29 s on 4 vCPUs (AMD EPYC).", "Together these used 3.1 vCPU-minutes."]}}